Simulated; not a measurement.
{"formula": "CrRh5", "space_group": "Cmmm", "property": "magnetic ground state among collinear orders", "method": {"name": "r²SCAN", "program": "dft", "known_error": "On metals of V to Ni other than oxides and halides in our tests, it told rightly whether a magnet has a net moment or is an antiferromagnet in 82 of 96, made strong magnets' net moments 14% too large on average, and gave moments to 13 of 22 that have no magnetic order. Its competing phases and elements may have used any of our builds. Put on one zero, their energies agreed within 0.13 meV per atom in nine of ten, but about one magnetic run in fifty ended in another state."}, "notes": ["The moments are spins alone, and a site's is that within a sphere whose radius is about 0.4 of its atom's shortest bond.", "A label such as Rh1 counts that element's sites, in the structure's order.", "The polarisation is averaged over about 0.1 eV.", "Moments that are too large can reverse the polarisation's sign, as they do in iron.", "r²SCAN puts the magnetic metals Cr, Fe and Co too low in energy beside many of their compounds, so one that has been made can seem unstable, most of all where that element is among its competing phases.", "In our tests r²SCAN made most magnetic metals' net moments too large, a few by over half. A weak moment can be several times too large, and even a large one may not be real."], "caution": "Some of these results are doubtful; see the notes after them.", "structure": {"cell": {"a": 3.785, "b": 11.393, "c": 3.788}, "sites": [["Cr", "2a", 0, 0, 0], ["Rh", "2c", 0.5, 0, 0.5], ["Rh", "4i", 0, 0.3363, 0], ["Rh", "4j", 0, 0.1659, 0.5]], "relaxed_in": "r²SCAN", "starting_structure": "a calculated one from the Alexandria database"}, "values": {"magnetic_order": "ferromagnetic", "kind_of_order_is_decided_in_this_method": true, "net_moment_μB_per_formula_unit": 0.94, "magnetisation_T": 0.13, "site_moments_μB": {"Cr": 2.6, "Rh1": -0.25, "Rh2": -0.39, "Rh3": -0.4}, "spin_polarisation_at_fermi_level_percent": 25, "list_of_orders": [{"order": "parallel spins", "energy_meV_per_magnetic_atom": 0}, {"order": "spins opposed in none of the Cr–Cr pairs at 3.79 Å and half at 6.00 Å", "energy_meV_per_magnetic_atom": 47}, {"order": "spins opposed in all of the Cr–Cr pairs at 3.79 Å and half at 6.00 Å", "energy_meV_per_magnetic_atom": 70}, {"order": "spins opposed in none of the Cr–Cr pairs at 3.79 Å and all at 6.00 Å", "energy_meV_per_magnetic_atom": 84}]}, "ground_state": {"method": "r²SCAN", "program": "dft", "energy_above_hull_meV_per_atom": 1}, "notes_on_the_results": {"notes": ["By their coarse meshes of k-points, the list's energies can be several meV off.", "The opposed moments on Rh are too small to count in the order's name, and over 0.5 μB they would make it ferrimagnetic.", "This is the lowest state found from nine collinear starts. The list's distances and energies, per Cr, are from rougher runs with fewer k-points, on the structure relaxed from parallel spins. With the two compared states relaxed and with the full k-points, the best other state of short period (spins opposed in all of the pairs at 3.79 Å and half at 6.00 Å) lies 64 meV per Cr higher. An order that turns over less often, as with two layers up and two down, or unevenly, as with one spin in four, lies closer to parallel spins, at +47 meV per Cr in the rougher runs, but isn't counted as the best other state. The list leaves out further states, from +163 up."]}}